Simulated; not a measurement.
{"fragment": "Al(C2H5)3", "formula": "AlC6H15", "covered_by": "iPr-amd*, 2 in the cell, or 1.2 a nm²", "abbreviations": {"iPr-amd": "N,N'-diisopropylacetamidinate, C8H17N2"}, "face": "NiAl(110)", "about": "Part of a network of reactions for the thermal atomic layer deposition of NiAl on itself. The slab was cut from the crystal at rev-vdW-DF2's lattice (a = 2.881 Å), and is 6.2 Å thick, with its lowest 50% of atoms held and Al and Ni outermost. In rev-vdW-DF2 it had the lowest surface energy of 8 endings of 5 low-index faces that aren't polar, each in its smallest cell, at chemical potentials midway between those of the film's equilibria with its two neighbouring solids. In rev-vdW-DF2's tests of this slab with Cl, CO and an adatom, a finer k-mesh than the energies' moved an energy of adsorption by up to 0.02 eV (1.2%), a wider cell (where the site was the same) by 0.01 eV (1.1%), and more held layers by 0.04 eV (2.9%), where the percentages are of those energies' mean size.", "method": "Plane-wave PAW DFT in our DFT code. rev-vdW-DF2 made the structures and vibrations, from starts that learned potentials proposed, and r²SCAN+rVV10, optB88-vdW and RPBE are single points on those structures. optB88-vdW is close kin to rev-vdW-DF2, so their agreement shows little. RPBE has no dispersion, so it binds large fragments too weakly, to the slab and to each other. A star marks what is adsorbed. Energies are electronic, with no zero-point energy unless they say so. PET-MAD ran with D3 dispersion. The slab is Al56Ni56, with its lowest 56 atoms held, in a cell of 1.64 nm² by 27.5 Å, with a dipole correction. Its k-mesh is 2×2 shifted for structures and 3×3 for energies, which are extrapolated from a Gaussian smearing of 0.2 eV. Each energy had a search for lower electronic states. rev-vdW-DF2's also tested for a magnet, and the other methods have spin only where it found one. In a bond or a structure the slab's atoms are marked (s) and the layer's (l), and z is from the slab's highest atom under the layer alone. Atoms count as bonded within 1.22 times the sum of their covalent radii plus 0.1 Å, and hollows of different stacking aren't told apart. Wavenumbers are with the slab held still, so by the reduced mass the stretch of a bond to one of its atoms is too low, by up to about half where that atom is much the lighter. The layer is held still too, so the stretch of a heavy atom's bond to one of its light atoms can be several times too low. The layer's copies are spectators, and whatever the equation names is added to them. Every structure has that same count, which stay whole on the slab but are arranged anew, and its energy is taken against the layer alone, as its own search arranged it, which needn't be the lowest way. What is added can squeeze the spectators into the rest of a small cell, which can cost more than on a wide face at this coverage. Only a metal atom that is added, bare or in a complex, may bond to spectators, and not if one of its ligands is their like. Any other bond to one counts as another species, and so as another step. Whether such a layer would form, or last at a process's temperature, isn't tested here.", "the_layer_alone_in_rev-vdW-DF2": {"copies_by_their_bonds": {"N to 1 Al (×2)": 2}}, "known_errors": ["Against 9 binding energies of H, O and small molecules on Ru, Rh and Ir, derived from measurements, the mean absolute error was 0.33 eV (29% of the mean size) in rev-vdW-DF2, 0.49 (43%) in r²SCAN+rVV10, 0.33 (29%) in optB88-vdW and 0.29 (25%) in RPBE. In rev-vdW-DF2, all of them were too strong. RPBE's error is mostly that of NH₃ and two alkanes, which it binds too weakly or not at all. In rev-vdW-DF2, 7 differences between them of over 0.2 eV (0.61 on average) were 25% off, and 100% had the right sign. So rev-vdW-DF2 missed our pass mark (0.2 eV and 25%, with differences under 50% off and 85% right in sign). Trends between faces are barely tested. No measured case had a halogen, a precursor or a large ligand, or was on Mo or a compound.", "In all 26 whole reactions that were checked against tabulated enthalpies (of metal halides, carbonyls and RuO₄), all four methods put the way from the gaseous precursor to the film too far uphill, by a mean 1.6 to 1.9 eV a molecule (47% to 57% of the mean size). Their spread doesn't show this error, and how it's shared among the steps is unknown.", "That check is of clean faces. Among spectators only two values were checked, water's binding among O on Ru and CO's barrier to burning among O on Rh (with 0.44 of a layer, against the measured 0.5), and the mean absolute error was 0.18 eV (20% of the mean size) in rev-vdW-DF2, 0.33 (37%) in r²SCAN+rVV10, 0.18 (21%) in optB88-vdW and 0.27 (30%) in RPBE. These are too few for a pass.", "A lower arrangement may exist. A fragment that is no step's reactant has seldom had such a start.", "Of 161 random states and tops on covered faces, a search twice as long from another seed found one lower by over 0.1 eV for 29 (18%), by 1.12 eV at most, and only a higher one for 25. It found one for 1 of the 2 that had none.", "In 14 random cases with no spin in the narrower cells, VASP's r²SCAN+rVV10 gave the saddles' heights over their two ends within 0.008 eV of this program's on average (1.0% of their mean size), and 0.04 eV at worst."], "search": "The learned potential PET-MAD relaxed 56 starts, and then 32 changes to the lowest. The starts brought the free molecule down onto the layer or into a hole in it, or took its poses from the clean face, so a lower form may lie behind a barrier. Some were set aside, as it broke up (1 start). Another learned potential relaxed the lowest again. DFT relaxed 5 of the proposed structures.", "reaction": "Al(C2H5)3(g) → Al(C2H5)3*", "its_energy_eV": {"covered": {"rev-vdW-DF2": -0.71, "r²SCAN+rVV10": -0.9, "optB88-vdW": -0.85, "RPBE": 1.55, "range": "2.45 eV, 244% of their mean size (0.19 eV without RPBE)", "signs": "differ, but only by RPBE's"}, "clean": {"rev-vdW-DF2": -1.2, "r²SCAN+rVV10": -1.37, "optB88-vdW": -1.25, "RPBE": 0.16}}, "rise_from_the_clean_face_eV": {"rev-vdW-DF2": 0.49, "r²SCAN+rVV10": 0.47, "optB88-vdW": 0.4, "RPBE": 1.39, "range": "0.99 eV, 144% of their mean size (0.09 eV without RPBE)", "signs": "agree"}, "entrance": "PET-MAD pressed the molecule through the layer onto the slab and lifted it off in several ways, and DFT relaxed only the highest point of the lowest one or two, with the height of its centre held and springs that keep its bonds from stretching far, which can raise it. A point whose layer then moved by over 0.8 Å is passed over, so the easiest way in may be lower. It lay 6.6 Å from the slab, and at -0.18 eV against the free molecule in rev-vdW-DF2. So no clear barrier over the gas was seen, but the potential may hide one further in. The layer moved by up to 0.5 Å in that relaxation, so a point further in may lie higher.", "in_rev-vdW-DF2": {"bonded": "Al to 1 Al and 2 Ni; C to 1 Ni", "bonded_on_the_clean_face": "Al to 2 Al and 2 Ni; C to 1 Al", "bonds_to_the_slab_Å": {"Al1–Ni(s)": [2.48, 2.57], "Al1–Al(s)": [2.81], "C9–Ni(s)": [2.11]}, "own_bonds_Å": {"Al1–C2": 2.03, "C2–C5": 1.53, "Al1–C9": 2.31, "Al1–H11": 1.98, "C9–C12": 1.53, "Al1–C16": 2.02, "C16–C19": 1.53}, "bader_charge_e": 0.06, "bader_charges_e": {"Al1": 2.05, "C2": -0.62, "C5": 0.02, "C9": -0.38, "C12": 0.01, "C16": -0.61, "C19": 0.03}, "work_function_eV": {"the_layer_alone": 3.48, "with_it": 3.56}, "wavenumbers_cm-1": "56 64 82 100 110 120 140 141 147 165 172 215 218 236 244 271 287 312 385 503 541 574 581 620 887 899 901 926 936 960 975 987 990 1143 1148 1171 1202 1208 1211 1345 1349 1355 1387 1394 1425 1427 1433 1441 1444 1445 1450 2744 2876 2882 2882 2890 2896 2927 2931 2935 2937 2941 2944 2957 2977 2979", "to_the_nearest_spectators_Å": ["H10–H(l) 2.13", "H3–H(l) 2.21"], "structure_Å": "Al1 0.00 0.00 1.85; C2 0.85 -1.53 2.87; H3 0.72 -2.52 2.41; H4 0.24 -1.56 3.80; C5 2.32 -1.32 3.24; H6 2.98 -1.45 2.35; H7 2.68 -2.04 4.00; H8 2.52 -0.31 3.64; C9 -2.19 -0.69 2.12; H10 -3.12 -0.11 2.07; H11 -1.67 -0.08 2.91; C12 -2.47 -2.07 2.74; H13 -2.71 -1.99 3.82; H14 -3.32 -2.55 2.23; H15 -1.61 -2.75 2.66; C16 0.26 1.66 2.98; H17 1.32 1.93 2.80; H18 -0.33 2.50 2.57; C19 0.00 1.49 4.48; H20 0.23 2.40 5.05; H21 -1.05 1.24 4.69; H22 0.61 0.68 4.91; Al(s) 0.64 -1.71 -0.29; Ni(s) -1.70 -0.73 0.07; Ni(s) 0.58 0.82 -0.41; H(l) -4.80 -0.88 3.14; H(l) 1.28 -4.60 2.91"}, "notes": ["Some of the clean face's values are from a cell of another width."], "run_times": ["a search for a fragment's layers with the learned potential PET-MAD (274 atoms): 4,321 s on 16 vCPUs (AMD EPYC).", "anneals by molecular dynamics, and relaxations with a learned potential, and not DFT (166 atoms): 145 s on one shared H100.", "relaxations with a learned potential, and not DFT, 2 runs (166 to 188 atoms): 2 to 3 s each on one shared H100.", "rev-vdW-DF2 relaxation of a slab in our DFT code, 10 runs (166 to 188 atoms): 204 to 1,444 s each on 16 vCPUs (AMD EPYC, Intel Xeon).", "rev-vdW-DF2 single point on a slab in our DFT code, with a search for lower electronic states, 5 runs (166 to 188 atoms): 94 to 1,316 s each on 16 vCPUs (AMD EPYC, Intel Xeon).", "a search for a fragment's poses with the learned potential PET-MAD (134 atoms): 1,502 s on 16 vCPUs (AMD EPYC).", "a search for a fragment's poses among spectators with the learned potential PET-MAD (188 atoms): 2,240 s on 16 vCPUs (Intel Xeon).", "r²SCAN+rVV10 single point on a slab in our DFT code, with a search for lower electronic states, 4 runs (166 to 188 atoms): 381 to 724 s each on 16 vCPUs (AMD EPYC, Intel Xeon).", "optB88-vdW single point on a slab in our DFT code, with a search for lower electronic states, 4 runs (166 to 188 atoms): 86 to 253 s each on 16 vCPUs (AMD EPYC, Intel Xeon).", "RPBE single point on a slab in our DFT code, with a search for lower electronic states, 4 runs (166 to 188 atoms): 63 to 350 s each on 16 vCPUs (AMD EPYC, Intel Xeon).", "rev-vdW-DF2 force constants of an adsorbate by finite differences in our DFT code, 4 runs (188 atoms): 1,574 to 2,384 s each on 16 vCPUs (AMD EPYC, Intel Xeon).", "rev-vdW-DF2 relaxation with a molecule's height held in our DFT code, with the learned potential PET-MAD choosing the steps, 2 runs (188 atoms): 351 to 466 s each on 16 vCPUs (AMD EPYC).", "a run of our DFT code that needed more memory, 2 runs (166 to 188 atoms): 1,009 to 1,116 s each on 16 vCPUs (Intel Xeon).", "rev-vdW-DF2 single point on a slab in our DFT code, with a search for lower electronic states, 2 runs (166 to 188 atoms): 320 to 337 s each on 32 vCPUs (AMD EPYC)."]}